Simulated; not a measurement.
{"property": "capture of carriers at a defect's level", "host": "polar orthorhombic HfO₂", "formula": "HfO2", "space_group": "Pca2_1", "defect": "an interstitial O", "symbol": "O_i", "level": "(-1/-2)", "series": ["Capture at the levels of O_i in polar orthorhombic HfO₂", "Capture at the (-1/-2) level of O_i in polar orthorhombic HfO₂, alone and with a neighbouring defect", "Capture at the (-1/-2) level of interstitials in polar orthorhombic HfO₂", "Capture at the (-1/-2) level of interstitial O, in several hosts"], "method": "Every value is calculated by DFT, and not measured, in our plane-wave PAW DFT code. Each is under its method's name: the screened hybrid HSE06; DD-r²SCAN, which is r²SCAN with a share of 1/ε∞ = 0.212 of unscreened exact exchange; the middle-range hybrid HISS; or plain r²SCAN, whose gap is too narrow. The cell has 144 sites, on r²SCAN's lattice, with one mean-value k-point and smooth cutoffs centred on 510 eV (HSE06 and HISS) and 540 eV (DD-r²SCAN and r²SCAN). Each charge's start came from a search of many sites, shapes and spins in r²SCAN and HSE06, on an earlier build. HSE06 relaxed those starts. To find two states that a downhill path joins, one charge's structure is then given the other charge and relaxed. Each method relaxed both states at those spins, and followed each along the line through the minima, with closed shells kept unpolarised. Lower electronic states were searched for at both minima's structures, and not at the other points. The points take a looser SCF tolerance than the default, which moved a test's energy by under 0.2 meV. Where the carrier leaves its orbital on the defect, the difference of the two curves is extended as a straight line. Levels have Kumagai and Oba's correction (Phys. Rev. B 89, 195205), and count from that method's own band edges. The ions beyond the cell are added, as a second vibration that a point charge displaces, to the relaxation energies, Huang–Rhys factors, light, barriers and cross-sections. Cross-sections follow Alkauskas, Yan and Van de Walle (Phys. Rev. B 90, 075202), on each method's anharmonic curves. All take HSE06's electron–phonon coupling with the bands within 26 meV of the edge, uncorrected for the cell's charge, and a point charge's Sommerfeld factor at HSE06's harmonic mean mass. That analysis is by our own code. There is no spin–orbit coupling, dispersion term, vibrational entropy or narrowing of the gap by vibrations.", "lab_check": {"result": "This kind missed most of the marks that were set before it was compared with measurements. Only its levels passed. The figures are HSE06's, mostly for Si, Ge and GaN, and no gate oxide or silicon nitride was checked.", "levels": "Passed in HSE06 and DD-r²SCAN, and missed in the other two. 55 of 57 were found, and missed by 0.13 eV on average (10% of the gap), and by up to 0.67. DD-r²SCAN's missed by 0.13, HISS's by 0.18 and r²SCAN's by 0.28. Differences within a host missed by 0.14 eV, which is 90% of their mean size, though those over 0.2 eV had the right sign in 93% of pairs. The only three in oxides (Ga₂O₃ and ZnO) were all about 0.4 eV too shallow (34 to 71% of their depth). HSE06's gaps of GaN and AlN are 8% too narrow, and the other hybrids' 5 to 16% too wide. Oxides' gaps may be further off.", "relaxation_energies": "Missed. 20 were too large by 0.17 eV on average (53% of the measured mean), as an offset and not a factor, and the other hybrids' were larger still. In GaN about 0.07 eV of that comes from how the measured ones are defined. Changes within a host were good to 28%, and those over 0.1 eV had the right sign in 96% of pairs. Ten phonon energies were 37% too low, largely as they leave out the ions beyond the cell.", "light": "Missed. All 16 energies were too low, by 0.45 eV on average (17%; DD-r²SCAN's missed by 12% and HISS's by 11%) and by up to 1.3 in ZnO, though changes over 0.2 eV within a host all had the right sign. Ten widths in GaN were within 11% on average, but their order was unreliable.", "cross_sections": "Missed badly. 30 of 44 got a value. The 16 that release under three times their relaxation energy were off by a median factor of 10, and by up to 10⁵. The other 14 were off by a median factor of about 6,000, and by up to 10¹⁰ or more, nearly all too low, as were all 7 at attractive centres.", "barriers": "Missed. The cross-sections' own had a value for only 11, which missed by 0.02 eV on average, or as much as their size. Of the 16 classical barriers on the curves, 8 were under 0.1 eV, and the rest were 0.12 to 2.3 eV. So a high barrier or a small cross-section here doesn't show that the real capture is slow."}, "known_error": "A random sample, of 69 levels of 25 defects, was repeated in HSE06 in a cell about twice as large, at one k-point. In gaps over 2 eV the levels moved by 0.3% of the gap on average, the relaxation energies by 1.5% of their mean and the barriers by 5% of theirs. In narrower gaps those were 1.3%, 7% and 27%, the last mostly in a few cases. Cross-sections typically moved under twofold, but at worst by over 10⁵ (in Ge). By the later, fuller set of those repeats, about one in nine distances between the minima, and one in seven Huang–Rhys factors, moved by 10% or more. Searching 26 crossings in all coordinates changed their barriers by about 20% of their mean, and lowered 5 by over 0.1 eV. In a small cell, VASP's HSE06 repeated 172 sums of the two relaxation energies to 0.3% of their mean in the wider gaps, and to 0.5% in the narrower. In one more it ended in another electronic state, and was 55% higher. A barrier that rests on an extended curve is rough. Searching 61 defects again, with three times the random moves, found a lower state at 7 of their 183 stable charges (4%).", "definitions": "Q is the mass-weighted distance along the straight line from the higher charge's minimum (x = 0) to the lower's (x = 1). A charge's relaxation energy is its energy at the other's structure above its own minimum. Its phonon energy is from the cell's curvature along Q about that minimum, and its Huang–Rhys factor counts the phonons in its relaxation. A barrier on the curves is the least classical energy at which the two states meet, with the carrier at its band's edge. Tunnelling or a crossing off the line can make a real activation energy far lower, and a repulsive centre's field adds to it. Marcus's is (released − λ)²/4λ, for the mean relaxation energy λ, where the two are within twofold. A capture is inverted if it releases more than the final charge's relaxation energy. Light's energies are vertical ones, between the level and that band's edge. They're given where they lie in the gap and both charges keep the carrier on the defect, and don't show that it glows. A width is at half height, for a Gaussian. It takes one vibration along the line for all those in the cell, and so is narrower than they would give wherever soft and stiff ones both take part. A cross-section is for direct capture by many phonons alone, into one final structure, and is the coefficient over √(3kT/m), with the density-of-states mass. It leaves out capture through excited or hydrogen-like states, other vibrations, Auger capture and light, so a real one can be far larger. The carrier is taken to be in its band, though many oxides trap holes by themselves. A host's atom between the sites, with an empty site beside it, has sometimes just swung aside by about 1 Å, with its bonds whole. A small v is a vacancy.", "band_gap_eV": {"HSE06": 6.09, "DD-r²SCAN": 6.88, "HISS": 6.97, "r²SCAN": 4.94}, "level_above_valence_band_eV": {"HSE06": 1.85, "DD-r²SCAN": 2.26, "HISS": 2.34, "r²SCAN": 1.17}, "distance_between_the_minima_u½Å": {"HSE06": 3.7, "DD-r²SCAN": 3.64, "HISS": 3.68, "r²SCAN": 3.55}, "longest_move_of_an_atom_Å": {"HSE06": 0.29, "DD-r²SCAN": 0.28, "HISS": 0.28, "r²SCAN": 0.28}, "part_of_each_relaxation_energy_from_ions_beyond_the_cell_eV": 0.29, "states": [{"charge": -1, "net_spin_μB": 1, "structure_in_HSE06": "One O lies between the sites, with 4 O at 2.00 to 2.53 Å and 3 Hf at 2.06 to 2.32 Å. Of the host's other atoms, these have drawn together: Hf–O from 3.25 to 2.41 Å. Of the host's other atoms, these have drawn apart: Hf–O from 2.14 to 2.88 Å.", "relaxation_is_a_rough_one_from_an_extended_curve_in": "r²SCAN", "relaxation_energy_eV": {"HSE06": 1.46, "DD-r²SCAN": 1.52, "HISS": 1.66, "r²SCAN": 1.18}, "phonon_energy_meV": {"HSE06": 28, "DD-r²SCAN": 29, "HISS": 30, "r²SCAN": 26}, "Huang_Rhys_factor": {"HSE06": 46.0, "DD-r²SCAN": 46.0, "HISS": 49.0, "r²SCAN": 38.0}}, {"charge": -2, "net_spin_μB": 0, "structure_in_HSE06": "One O lies between the sites, with 4 Hf at 2.07 to 2.88 Å and 5 O at 2.30 to 2.55 Å. One O lies between the sites, with 4 Hf at 2.05 to 2.69 Å and 5 O at 2.30 to 2.62 Å. A 3-fold site of O is empty, 1.32 Å from the O and 1.00 Å from the O. Those two atoms are 2.30 Å apart.", "relaxation_energy_eV": {"HSE06": 1.85, "DD-r²SCAN": 1.9, "HISS": 2.02, "r²SCAN": 1.62}, "phonon_energy_meV": {"HSE06": 32, "DD-r²SCAN": 33, "HISS": 34, "r²SCAN": 31}, "Huang_Rhys_factor": {"HSE06": 52.0, "DD-r²SCAN": 52.0, "HISS": 55.0, "r²SCAN": 46.0}}], "electron_capture": {"reaction": "O_i(-1) + e⁻ → O_i(-2)", "centre": "repulsive", "energy_released_eV": {"HSE06": 4.24, "DD-r²SCAN": 4.62, "HISS": 4.63, "r²SCAN": 3.77}, "Marcus's_barrier_eV": {"HSE06": 1.01, "DD-r²SCAN": 1.23, "HISS": 1.06, "r²SCAN": 1.0}, "emitted_light_eV": {"HSE06": 2.39, "DD-r²SCAN": 2.72, "HISS": 2.62, "r²SCAN": 2.15}, "its_width_at_0_K_eV": {"HSE06": 0.64, "DD-r²SCAN": 0.65, "HISS": 0.68, "r²SCAN": 0.6}, "absorbed_light_that_frees_the_carrier_eV": {"HSE06": 5.7, "DD-r²SCAN": 6.14, "HISS": 6.29}, "direct_multiphonon_cross_section_at_300_K_cm²": {"HSE06": "under 1e-24", "DD-r²SCAN": "under 1e-24", "HISS": "under 1e-24", "r²SCAN": 1.3e-24}, "in_HSE06": {"coupling_eV_per_u½Å": 0.0098, "coupling_taken_at": "O_i(-2)", "Sommerfeld_factor_at_300_K": 0.011}}, "hole_capture": {"reaction": "O_i(-2) + h⁺ → O_i(-1)", "centre": "attractive", "energy_released_eV": {"HSE06": 1.85, "DD-r²SCAN": 2.26, "HISS": 2.34, "r²SCAN": 1.17}, "barrier_rests_on_an_extended_curve_in": "HSE06, DD-r²SCAN, HISS and r²SCAN", "barrier_on_the_curves_eV": {"HSE06": 0.04, "r²SCAN": 0.0}, "Marcus's_barrier_eV": {"HSE06": 0.01, "DD-r²SCAN": 0.04, "HISS": 0.03, "r²SCAN": 0.01}, "emitted_light_eV": {"HSE06": 0.39, "DD-r²SCAN": 0.74, "HISS": 0.68}, "its_width_at_0_K_eV": {"DD-r²SCAN": 0.52}, "absorbed_light_that_frees_the_carrier_eV": {"HSE06": 3.7, "DD-r²SCAN": 4.16, "HISS": 4.35, "r²SCAN": 2.79}, "doubts_on_the_cross_section": "With the coupling at O_i(-2) instead, HSE06 gives 2.1e-15 cm². A value over 1.2e-14 cm² passes what s-wave scattering allows at 300 K, so it only shows that the capture is very fast.", "direct_multiphonon_cross_section_at_300_K_cm²": {"HSE06": 1.1e-13, "DD-r²SCAN": 1.1e-14, "HISS": 2.3e-14, "r²SCAN": 2.9e-13}, "its_range_among_the_hybrids_in_decades": 1.0, "in_HSE06": {"coupling_eV_per_u½Å": 0.017, "coupling_taken_at": "O_i(-1)", "Sommerfeld_factor_at_300_K": 21.0, "coefficient_at_300_K_cm³_per_s": 6.9e-07, "cross_section_cm²": {"150 K": 1.8e-13, "450 K": 8.7e-14}, "its_activation_energy_near_300_K_eV": -0.02}}, "agreement_between_methods": {"the_level_lies": {"in the gap's lower half": "HSE06, DD-r²SCAN, HISS and r²SCAN"}, "the_lower_barrier_on_the_curves_is": {"the hole's": "HSE06, DD-r²SCAN, HISS and r²SCAN"}, "the_electron's_capture_is": {"inverted": "HSE06, DD-r²SCAN, HISS and r²SCAN"}, "the_hole's_capture_is": {"inverted": "HSE06, DD-r²SCAN and HISS", "not inverted": "r²SCAN"}, "range_of_λ_among_the_hybrids_as_percent_of_its_mean": 11}, "atoms_in_HSE06": {"orbital_that_takes_the_carrier": "By Löwdin's projections at x = 0.5 and one k-point, which can make like atoms differ, it has 45% on O2 (mostly p) and 30% on O1 (mostly p), and 2% on the half of the atoms that is furthest from the defect.", "bonds_and_near_distances_that_change_most_Å_from_-1_to_-2": ["O1–O2 2.00 → 2.30", "Hf5–O2 2.415 → 2.179", "O1–Hf3 2.323 → 2.092", "O1–Hf4 3.083 → 2.885", "Hf2–O2 2.877 → 2.689", "Hf2–O10 2.290 → 2.411", "Hf1–O8 2.218 → 2.315"], "columns": "atom | place at x = 0, in Å from the defect's middle | move to x = 1, in Å | moments at x = 0 and 1, in μB | Bader charges likewise", "nearest_atoms": ["O1 | 0.00 0.00 0.00 | -0.15 0.17 0.19 | 0.35 0.00 | -1.12 -1.33", "O2 | 0.18 -0.88 -1.78 | 0.19 -0.01 0.01 | 0.52 0.00 | -1.01 -1.35", "Hf1 | -0.72 -1.92 -0.20 | 0.05 0.14 -0.01 | 0.00 0.00 | 2.77 2.77", "Hf2 | 1.94 0.73 -0.18 | -0.11 -0.05 0.02 | 0.00 0.00 | 2.77 2.76", "Hf3 | -0.33 0.68 2.20 | -0.01 0.00 0.01 | 0.03 0.00 | 2.78 2.76", "O3 | 1.56 -0.16 1.82 | 0.01 -0.01 0.02 | 0.01 0.00 | -1.36 -1.38", "O4 | -1.25 -1.10 1.76 | 0.01 -0.04 0.08 | 0.01 0.00 | -1.36 -1.37", "O5 | 0.75 2.20 1.00 | 0.02 0.06 0.02 | 0.01 0.00 | -1.39 -1.39", "O6 | 0.86 1.93 -1.58 | -0.01 0.01 0.01 | 0.00 0.00 | -1.41 -1.41", "O7 | -1.95 1.68 0.96 | -0.05 0.05 0.01 | 0.00 0.00 | -1.40 -1.39", "Hf4 | -0.71 2.98 -0.31 | 0.00 -0.03 0.01 | 0.00 0.00 | 2.78 2.78", "Hf5 | 2.13 -1.91 -2.75 | -0.05 0.04 0.05 | 0.01 0.00 | 2.79 2.78", "O8 | -1.95 -3.35 0.97 | 0.01 0.02 -0.01 | 0.00 0.00 | -1.40 -1.40", "O9 | -1.37 -0.90 -3.73 | 0.00 -0.01 0.00 | 0.03 0.00 | -1.37 -1.38", "O10 | 3.50 1.68 -1.56 | 0.00 0.00 -0.03 | 0.00 0.00 | -1.40 -1.40"]}, "curves_in_HSE06": {"columns": "x | Q in u½Å | the cell's energy in eV above its own minimum, of O_i(-1) | of O_i(-2). Brackets mark a point that the curve leaves out, as one charge's electrons are changing their state there or before it, and a dash one that wasn't obtained.", "points": ["-1.43 | -5.29 | 2.586 | (7.483)", "-1.05 | -3.87 | 1.397 | 5.825", "-0.69 | -2.54 | 0.602 | 4.167", "-0.34 | -1.25 | 0.144 | 2.709", "0.00 | 0.00 | 0.000 | 1.560", "0.25 | 0.93 | 0.078 | 0.895", "0.50 | 1.85 | 0.307 | 0.406", "0.75 | 2.78 | 0.677 | 0.104", "1.00 | 3.70 | 1.163 | 0.000", "1.29 | 4.79 | (1.729) | 0.150", "1.58 | 5.86 | – | 0.613", "1.87 | 6.92 | – | 1.416", "2.16 | 7.99 | – | 2.619"]}, "host_crystal": {"primitive_cell_Å": ["0.0000 5.0301 0.0000", "0.0000 0.0000 5.0588", "5.2461 0.0000 0.0000"], "supercell_matrix": [[-2, 1, -1], [1, -2, -1], [-1, -2, 1]], "nearest_image_Å": 12.4, "means_over_directions_in_r²SCAN": {"optical_permittivity": 4.71, "static_permittivity": 21.6, "mean_longitudinal_optical_phonon_meV": 81}, "masses_of_one_band_and_valley_in_HSE06": {"electron": {"density_of_states": 1.9, "harmonic_mean": 1.8}, "hole": {"density_of_states": 3.5, "harmonic_mean": 1.9}}}, "notes_on_the_results": {"notes_with_values_in_HSE06_unless_they_name_another_method": ["O_i(-1) is never the lowest charge (a negative U), by at least 0.53 eV: 0 and -2 are equal at 2.37 eV from the valence band's edge."]}, "run_times": ["HSE06 relaxation and search for lower electronic states in our DFT code, 3 runs (145 atoms): 30 to 39 s each on one H100.", "HSE06 in our DFT code: both charges' relaxations, the points of both curves, and the searches for lower electronic states (145 atoms): 211 s on one H100.", "HSE06 relaxation of the perfect supercell, and band edges in the primitive cell, in our DFT code (144 atoms): 20 s on one H200.", "HSE06 electron–phonon couplings with the band edges in our DFT code (145 atoms): 184 s on one H100.", "DD-r²SCAN in our DFT code: both charges' relaxations, the points of both curves, and the searches for lower electronic states (145 atoms): 293 s on one H100.", "DD-r²SCAN relaxation of the perfect supercell, and band edges in the primitive cell, in our DFT code (144 atoms): 23 s on one H200.", "HISS in our DFT code: both charges' relaxations, the points of both curves, and the searches for lower electronic states (145 atoms): 337 s on one H100.", "HISS relaxation of the perfect supercell, and band edges in the primitive cell, in our DFT code (144 atoms): 46 s on one H200.", "r²SCAN in our DFT code: both charges' relaxations, the points of both curves, and the searches for lower electronic states (145 atoms): 1,031 s on 32 vCPUs (AMD EPYC 9755).", "r²SCAN relaxation of the perfect supercell, and band edges in the primitive cell, in our DFT code (144 atoms): 34 s on 32 vCPUs (AMD EPYC)."]}